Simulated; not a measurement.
{"formula": "RbLuMnTe3", "space_group": "Cmcm", "property": "relaxed structure and formation energy", "method": {"name": "r²SCAN+rVV10", "program": "dft"}, "notes": ["A learned potential took the relaxation's first steps, and DFT finished it. No distortion of lower symmetry was looked for, except any that an order of spins or orbitals brings, so the crystal may be unstable against one.", "The values with spin–orbit coupling rest on a further run, with no atom moved and the spins started along c. All the others leave it out.", "The hull is built from a list of measured and predicted phases of these elements, in the same method. Most of those were relaxed by a learned potential and then loosely by DFT, which in a few left the potential's cell as it was.", "In our tests the cohesive energies of 22 transition metals missed by 0.4 eV per atom on average, and a compound carries its elements' errors in proportion.", "A label such as Te1 counts that element's sites, in the structure's order.", "Our list of phases has no other structure of this formula, so none was compared.", "Its gap is called direct or indirect in the zone of the magnetic cell, which is twice as large as the crystal's primitive cell and folds its bands.", "Without a U, the gap in r²SCAN+rVV10 of a compound with moments on an open d shell can be several times too narrow.", "With spin–orbit coupling a gap in r²SCAN+rVV10 is usually too narrow, so it needn't be nearer the real one than the gap without.", "r²SCAN+rVV10 can choose the wrong magnetic order, or give one to a crystal that really has none."], "caution": "Some of these results are doubtful; see the notes after them.", "values": {"formation_energy_eV_per_atom": -1.252, "energy_above_hull_meV_per_atom": 0, "cohesive_energy_eV_per_atom": 3.98, "band_gap_eV": 1.74, "gap_is_direct": false, "least_direct_gap_eV": 1.78, "density_g_per_cm3": 5.8, "volume_Å3_per_atom": 33.34, "magnetic_order": "antiferromagnetic", "kind_of_order_is_decided_in_this_method": true, "net_moment_μB_per_formula_unit": 0.0, "formation_energy_with_spin_orbit_eV_per_atom": -1.243, "band_gap_with_spin_orbit_eV": 1.56, "dimensions_of_bonding": 3, "is_polar": false, "nearest_neighbours_Å": {"Mn–Te": 2.68, "Lu–Te": 3.04, "Rb–Te": 3.65}, "neighbours": {"Rb": "8 Te (2 at 3.65, 4 at 3.73 and 2 at 3.97 Å)", "Lu": "6 Te (4 at 3.04 and 2 at 3.05 Å) [LuTe₆ octahedron]", "Mn": "4 Te (2 at 2.68 and 2 at 2.73 Å) [MnTe₄ tetrahedron, angles 106 to 116°]", "Te1": "2 Mn at 2.73 Å (106° apart), 2 Lu at 3.05 Å and 2 Rb at 3.65 Å", "Te2": "1 Mn at 2.68 Å, 2 Lu at 3.04 Å and 3 Rb (2 at 3.73 and 1 at 3.97 Å)"}, "shortest_distances_of_other_pairs_Å": {"Lu–Mn": 3.66}, "lowest_mixture_of_other_formulas": [{"formula": "Rb2Mn3Te4", "space_group": "Ibam", "share_of_atoms": 0.5, "formation_energy_eV_per_atom": -0.913, "structure_is_from": "the Materials Project"}, {"formula": "Lu2Te3", "space_group": "Fddd", "share_of_atoms": 0.278, "formation_energy_eV_per_atom": -1.55, "structure_is_from": "the Materials Project"}, {"formula": "RbLuTe2", "space_group": "R-3m", "share_of_atoms": 0.222, "formation_energy_eV_per_atom": -1.566, "structure_is_by_analogy": true}], "energy_above_that_mixture_meV_per_atom": -17}, "structure": {"cell": {"a": 4.354, "b": 15.993, "c": 11.491}, "sites": [["Rb", "4c", 0, 0.2527, 0.25], ["Lu", "4a", 0, 0, 0], ["Mn", "4c", 0, 0.5387, 0.25], ["Te", "4c", 0, 0.9355, 0.25], ["Te", "8f", 0, 0.3727, 0.5521]], "relaxed_in": "r²SCAN+rVV10", "before_relaxation": {"source": "a calculated one, made by putting other elements into a structure from the Materials Project or the Crystallography Open Database and relaxing it with the learned potential PET-OMat", "space_group": "Cmcm", "cell": {"a": 4.4, "b": 16.698, "c": 11.59}, "sites": [["Rb", "4c", 0, 0.2515, 0.25], ["Lu", "4a", 0, 0, 0], ["Mn", "4c", 0, 0.5358, 0.25], ["Te", "4c", 0, 0.9363, 0.25], ["Te", "8f", 0, 0.3785, 0.5545]]}}, "notes_on_the_results": {"notes": ["Through its 6 Te, Lu shares edges with 2 Lu and 4 Mn, and corners with 2 Lu (Lu–Te–Lu 141°). Through its 4 Te, Mn shares edges with 4 Lu, and corners with 2 Mn (Mn–Te–Mn 106°). That count leaves out Rb.", "The formation energy is relative to bcc Rb, hcp Lu (ferromagnetic in r²SCAN+rVV10, unlike the real metal; the moments lower that metal by about 25 meV per Lu atom), antiferromagnetic δ-Mn (lower in r²SCAN+rVV10 than its usual form) and trigonal Te.", "The relaxed crystal is itself among the listed phases, one from OQMD.", "Its band edges weren't searched for again with spin–orbit coupling, so its gap with that may be too wide."], "on_the_method": {"known_error": "On compounds with a large volume per atom in our tests, it missed measured formation enthalpies by 0.06 eV per atom and volumes by 1.7% on average. Its competing phases and elements may have used any of our builds. Put on one zero, their energies agreed within 0.13 meV per atom in nine of ten, but about one magnetic run in fifty ended in another state."}}, "run_times": {"relaxation_and_ground_state": ["r²SCAN+rVV10 single point (12 atoms, 24 k-points, spin-polarised): 32 s on 4 vCPUs (Intel Xeon).", "r²SCAN+rVV10 single point, 14 runs (spin-polarised): from 12 s (12 atoms, 81 k-points, light settings) to 49 s (24 atoms, 40 k-points, light settings) on 16 vCPUs, summing to 6.1 min.", "r²SCAN+rVV10 relaxation, 2 runs (spin-polarised): 33 s (12 atoms, 81 k-points, 6 steps) and 37 s (24 atoms, 12 k-points, 5 steps) on 16 vCPUs (Intel Xeon).", "r²SCAN+rVV10 single point with band energies, 3 runs (24 atoms, spin-polarised): from 40 s (8 k-points, bands at 13 k-points) to 2.8 min (60 k-points, bands at 63 k-points) on 16 vCPUs (Intel Xeon), summing to 4.7 min.", "r²SCAN+rVV10+SOC single point with band energies (24 atoms, 8 k-points, bands at 13 k-points): 2.0 min on 16 vCPUs (Intel Xeon).", "Together these used 3.8 vCPU-hours."]}}